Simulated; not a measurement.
{"formula": "AgInTe2", "space_group": "I-42d", "property": "the gap in a hybrid made for molecules, with unscreened exchange at long range", "method": {"name": "a long-range corrected hybrid, starting from the crystal as relaxed in r²SCAN+rVV10", "program": "dft", "settings": {"hybrid": "LC-wPBE"}, "run_in": "LC-ωPBE", "as_run": ["The DFT code calculated the crystal as relaxed in r²SCAN+rVV10, with no atom moved, in LC-ωPBE, which has no exact exchange at short range and 100% at long range, on PBE."], "in_general": "CAM-B3LYP (Yanai et al., 2004) and LC-ωPBE (Vydrov and Scuseria, 2006) lack a crystal's screening. Spin–orbit coupling and zero-point motion are left out. Allowing for those, in our tests CAM-B3LYP's gaps were 1 to 3 eV too wide in semiconductors and main-group oxides, and LC-ωPBE's 4 to 5, reaching 5 and 7 with partly filled d shells. CAM-B3LYP was within about 1 eV in alkali halides and alkaline-earth fluorides. The DFT code gives the levels and the moments. Our own scripts find the band edges, taking levels between the k-mesh's points from a like hybrid of shorter range.", "caveats": ["Spin–orbit coupling, which is left out, may narrow this gap. In our tests on 257 tellurides, pooled over methods from PBE and r²SCAN to hybrids and G₀W₀, it took 0.2 eV off the gap in the median, and up to 0.6."]}, "notes": ["The DFT code calculated the crystal as relaxed in r²SCAN+rVV10, with no atom moved, in LC-ωPBE, which has no exact exchange at short range and 100% at long range, on PBE."], "values": {"band_gap_by_LC-ωPBE_in_eV": 5.25}, "structure": {"cell": {"a": 6.481, "c": 12.74}, "sites": [["Ag", "4a", 0, 0, 0], ["In", "4b", 0, 0, 0.5], ["Te", "8d", 0.2459, 0.25, 0.125]], "relaxed_in": "r²SCAN+rVV10", "starting_structure": "a measured one from the Crystallography Open Database"}, "notes_on_the_results": {"notes": ["Band gap (LC-ωPBE): 5.25 eV, direct, at Γ. Spin–orbit coupling, which is left out, may narrow this gap. In our tests on 257 tellurides, pooled over methods from PBE and r²SCAN to hybrids and G₀W₀, it took 0.2 eV off the gap in the median, and up to 0.6. r²SCAN+rVV10's own gap is 0.56 eV, and direct."]}, "run_times": {"this_calculation": ["LC-ωPBE single point (8 atoms, 75 k-points): 53 s on 16 vCPUs (AMD EPYC)."]}}